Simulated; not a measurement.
{"material": "amorphous Hf₈₉Mg₁₁ oxide", "family": "amorphous high-κ oxides", "design": {"base": "Hf", "second": "Mg", "second_percent": 11, "third": null, "third_percent": 0, "fourth": null, "fourth_percent": 0, "nitrogen": 0}, "nominal_atomic_percent": {"Hf": 30.8, "Mg": 3.81, "O": 65.4}, "method": "The learned potential PET-MAD-S 1.6 cooled 6 melts of about 101 atoms (starting temperature 4200 to 4500 K) at 92 to 300 K/ps, with its pressure corrected to DFT's, to 45% of their starting temperature, and then to 300 K in a few ps. r²SCAN+rVV10 then relaxed each glass's atoms and volume at 0 K. Springs kept the hot anions from pairing. So fast a quench leaves more disorder than a real glass has, and the composition may really crystallise or unmix. VASP then calculated the cells in r²SCAN+rVV10 at one k-point, without spin. A cell counts as relaxed if no force is over 0.15 eV/Å. A learned potential proposes how the ions follow a strain or a field, and directions in which it slides are pinned. That can leave one cell's modulus a fifth too high. The moduli are Voigt's averages, an upper bound. Neighbours are counted within 1.32 times the cation's usual distance to its three nearest anions, and their means are over the cations. The mean bond length averages each kind of bond's median. The formation energy is from the elements' crystals and molecules, whose runs had their own cutoff and k-meshes, with no correction. The electrons' responses are plain r²SCAN's. The spectrum is of independent electrons on a finer mesh, with the empty bands raised by HSE06's shift. Tauc's line is fitted where α is 30,000 to 200,000 per cm, and no gap is given where it ends well below the cells' lowest transitions. The index is at 633 nm, from ε∞ in a finite field, with that spectrum's dispersion.", "check_against_measurements": {"summary": "Against measurements on dense films and bulk glasses of oxides and oxynitrides, this method's mean error, and its root-mean-square error in a change, were: density 1% low and 5% (45 cases); Young's modulus 18% low and 21% (29 cases); index 1% high and 3% (34 cases); dielectric constant κ 3% low and 37% (76 cases); Tauc gap 13% low and 23% (31 cases, and 1 with no value). Over amorphous materials of all sorts, they were 1% high and 2% for 50 bond lengths, and 1% high and 13% for 53 coordination numbers. No formation energy or thermal conductivity was compared.", "properties": {"density": {"bar": "met", "least_change_taken_as_resolved": "12%"}, "Young's modulus": {"bar": "missed, with an error in a change of 21% (23% among films), against a bar of 11% and 64% for predicting no change", "least_change_taken_as_resolved": "26%"}, "refractive index": {"bar": "missed, with an error in a change of 4.1% among films, against a bar of 3.5% and 19% for predicting no change", "least_change_taken_as_resolved": "7%"}, "dielectric constant κ": {"bar": "missed, with an error in a change of 37% (45% among films), against a bar of 15% and 90% for predicting no change", "least_change_taken_as_resolved": "57%"}, "Tauc gap": {"bar": "missed, with an error in a change of 23%, against a bar of 9% and 39% for predicting no change", "least_change_taken_as_resolved": "26%"}, "mean bond length": {"bar": "missed, with an error in a change of 2.7% among films, against a bar of 2% and 22% for predicting no change", "least_change_taken_as_resolved": "4%"}, "mean coordination number": {"bar": "missed, with an error in a change of 13% (15% among films), against a bar of 10% and 69% for predicting no change", "least_change_taken_as_resolved": "17%"}}}, "density_g_per_cm3": {"mean": 9.162, "standard_error": 0.043, "cells": 6}, "youngs_modulus_gpa": {"mean": 161.712, "standard_error": 5.823, "cells": 6}, "refractive_index": {"mean": 2.08, "standard_error": 0.009, "cells": 4}, "static_dielectric_constant": {"mean": 20.131, "standard_error": 0.694, "cells": 4}, "tauc_gap_ev": {"mean": 5.43, "standard_error": 0.079, "cells": 4}, "mean_coordination": {"mean": 6.378, "standard_error": 0.051, "cells": 6}, "mean_bond_length_angstrom": {"mean": 2.107, "standard_error": 0.004, "cells": 6}, "formation_energy_ev_per_atom": {"mean": -3.673, "standard_error": 0.004, "cells": 6}, "reuss_lower_bound_on_youngs_modulus_gpa": 138.049, "neighbours": {"Hf": {"O": {"number": 6.5, "median_distance_angstrom": 2.113}}, "Mg": {"O": {"number": 5.391, "median_distance_angstrom": 2.052}}, "O": {"Hf": {"number": 3.061, "median_distance_angstrom": 2.113}, "Mg": {"number": 0.314, "median_distance_angstrom": 2.052}}}, "spectrum": {"note": "Near and below the gap it includes the defect states that so fast a quench leaves.", "photon_energy_ev": [4.4, 4.9, 5.4, 5.9, 6.4, 6.9, 7.4, 7.9, 8.4], "epsilon_2": [0.0, 0.0, 0.034, 0.303, 1.121, 2.38, 3.909, 4.935, 5.344]}, "notes_on_the_results": {"remarks": ["1 of the 6 melts showed Bragg peaks at first, and ended amorphous only when cooled again, faster.", "HSE06's highest filled and lowest empty levels at Γ, which may be a defect's, lie 5.24, 5.09, 5.41, 5.46 eV apart in the cells. It puts the six levels on each side of the gap 1.11 eV further apart, on average, than r²SCAN does.", "Tauc's line is fitted to the cells' mean r²SCAN spectrum of independent electrons, raised by that much, where α is 30,000 to 200,000 cm⁻¹. α first reaches 10,000 cm⁻¹ at 5.60 eV and 100,000 cm⁻¹ at 6.30 eV.", "The cells' own indices are 2.080, 2.105, 2.067, 2.071, and those cells' mean density is 9.178 g/cm³."]}, "run_times": ["melt and quench on the learned potential PET-MAD-S 1.6 (with VASP's single points, to correct its pressure), 6 runs (99 to 101 atoms): 2,919 to 16,110 s each on 4 vCPUs (AMD EPYC, Intel Xeon).", "r²SCAN+rVV10 relaxation in VASP, 6 runs (99 to 101 atoms): 345 to 684 s each on 16 vCPUs (AMD EPYC, Intel Xeon).", "r²SCAN response to a field in VASP, 4 runs (99 to 101 atoms): 1,094 to 2,966 s each on 16 vCPUs (AMD EPYC, Intel Xeon).", "r²SCAN+rVV10 force constants in VASP, 4 runs (99 to 101 atoms): 658 to 938 s each on 16 vCPUs (AMD EPYC).", "r²SCAN+rVV10 elastic constants in VASP, 6 runs (99 to 101 atoms): 872 to 1,685 s each on 16 vCPUs (AMD EPYC, Intel Xeon).", "HSE06 levels in VASP, 4 runs (99 to 101 atoms): 220 to 471 s each on 16 vCPUs (AMD EPYC).", "r²SCAN optical spectrum in VASP, 4 runs (99 to 101 atoms): 482 to 913 s each on 16 vCPUs (AMD EPYC, Intel Xeon)."]}